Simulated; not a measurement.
{"formula": "Cs5AgF6", "space_group": "C2/m", "property": "refractive index and optical absorption", "method": {"name": "r²SCAN by independent particles, moved to HSE06's gap, without excitons, local fields, phonons or spin–orbit coupling", "program": "dft", "known_error": "In our tests on 54 crystals with direct gaps over 1.2 eV, it missed the refractive index measured below the gap by 3% on average, while Abbe numbers were about a quarter too high, and absorption near the edge was often only half the measured."}, "notes": ["The onsets rest on HSE06's gap, which is too narrow in such halides, and leave out excitons, which lower a real edge and so take back part of that error. In our tests on five, that gap lay from 1.5 eV under the measured edge of absorption to 0.3 above it.", "The remaining notes are on the crystal's structure and ground state.", "r²SCAN puts Cu's and Ag's filled d levels too high, so such a compound's gap is typically 1 to 2 eV too narrow, and can close."], "values": {"refractive_index_at_long_wavelengths": 1.55, "electronic_permittivity": 2.39, "refractive_index_at_589_nm": 1.56, "birefringence_at_long_wavelengths": 0.002, "birefringence_at_589_nm": 0.002, "abbe_number": 65, "onset_of_direct_absorption_at_1_per_μm_eV": 6.53, "onset_above_band_gap_eV": 1.58, "onset_of_direct_absorption_at_10_per_μm_eV": 7.04, "direct_absorption_at_589_nm_per_μm": 0, "efficiency_of_an_ideal_solar_cell_0.5_μm_thick_by_direct_absorption_percent": 0.0}, "structure": {"cell": {"a": 7.176, "b": 12.595, "c": 7.128, "beta": 108.86}, "sites": [["Cs", "2a", 0, 0, 0], ["Cs", "4g", 0, 0.3402, 0], ["Cs", "4h", 0, 0.1734, 0.5], ["Ag", "2d", 0, 0.5, 0.5], ["F", "4i", 0.3047, 0, 0.6817], ["F", "8j", 0.2403, 0.1666, 0.2376]], "relaxed_in": "r²SCAN", "starting_structure": "a calculated one from the Alexandria database"}, "ground_state": {"method": "r²SCAN", "program": "dft", "energy_above_hull_meV_per_atom": 52, "magnetic_order": "none"}, "notes_on_the_results": {"notes": ["Every transition is moved up by 1.26 eV, which makes the least direct gap 4.97 eV, as in HSE06. That is also its band gap, to within 0.02 eV.", "The transition across r²SCAN's least direct gap, at Γ, is forbidden or nearly so: its Kane energy 2|p|²/m is under 0.01 eV. The first transition at that point whose mean Kane energy is 1 eV or more lies 1.75 eV higher.", "Direct absorption that is under 1 per μm, but can still matter in a thick piece, begins at the least direct gap of 4.97 eV.", "Some polarisation reaches 1 per μm at 6.45 eV, and at 6.60 eV all of them do, a spread of 0.15 eV. The first polarisation lies at 30° from c and the last at 52° from a, 87° apart.", "Up to 12 eV, the mean ε₂, smoothed by 0.1 eV, has peaks of 1.0 at 7.5 eV, 2.0 at 8.6 eV and 1.4 at 10.8 eV."]}, "run_times": {"this_property": ["HSE06 single point with band energies (12 atoms, 3×3×3 k-mesh, bands at 6 k-points): 28 s on 16 vCPUs (Intel Xeon).", "r²SCAN single point with independent-particle optics (12 atoms, 4×4×4 k-mesh, 109 bands, k·p interpolation between the k-points): 79 s on 4 vCPUs (Intel Xeon).", "r²SCAN single point with independent-particle optics (12 atoms, 4×4×4 k-mesh, 1 k-point for the optics, 28 empty bands): 35 s on 4 vCPUs (Intel Xeon).", "Together these used 15 vCPU-minutes."]}}